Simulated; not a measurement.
{"formula": "GaSbO4", "space_group": "P2_1/c", "property": "orbital make-up of the electronic states", "method": {"name": "r²SCAN, with Löwdin's projections of the states", "program": "our DFT code", "known_error": "In our tests on 61 crystals, our DFT code and VASP agreed within 0.05 eV on a centre and 1 point on a share nine times in ten, but another choice of orbitals often changes a share by 10 to 60% of itself, and typically moves a centre by 0.1 eV, or by 0.3 for an early metal's d and 0.7 for a metal's p."}, "notes": ["Our DFT code projects the states on free atoms' orbitals, made orthogonal by Löwdin's method, and our own script averages over energy, so counts and shares are approximate.", "A shell's centre is the mean energy of the middle 80% of its filled states, over all its element's atoms, and its marks are the means around their 10% and 90% points. Its count includes its share of the bonds, so a formally empty shell has one too.", "What a shell has below the lowest energy that is counted, as in the 2s bands of N, O and F, is left out, so its count can be short.", "Energies are from the valence-band top, and states are counted down to −12 eV, or −17 for Ga 4s and Sb 5s. A shell may have gaps between its marks, so its centre is a mean and needn't be a level. Weight in a distant band can pull a mark far out, and the centre too.", "The shares of the highest filled and the lowest empty state are means over any states that are degenerate with them. Those within 0.3 eV can differ, since a flatter band nearby can outweigh that state.", "The rest of the states lies in shells that aren't named, such as most elements' outer s, or in no orbital, as between the atoms.", "These states are calculated without spin–orbit coupling, which would split Sb 5p.", "The remaining notes are on the crystal's structure and ground state.", "The gap in r²SCAN is typically 20 to 30% too narrow, by our tests."], "values": {"filled_shells": {"Ga 4s": {"electrons_per_atom": 0.5, "centre_eV": -6.2, "lower_mark_eV": -8.1, "upper_mark_eV": -4.0}, "Ga 4p": {"electrons_per_atom": 0.7, "centre_eV": -3.96, "lower_mark_eV": -6.0, "upper_mark_eV": -2.2}, "Sb 5s": {"electrons_per_atom": 0.7, "centre_eV": -8.62, "lower_mark_eV": -9.8, "upper_mark_eV": -5.3}, "Sb 5p": {"electrons_per_atom": 1.1, "centre_eV": -5.16, "lower_mark_eV": -7.2, "upper_mark_eV": -2.9}, "O 2p": {"electrons_per_atom": 5.0, "centre_eV": -2.91, "lower_mark_eV": -6.6, "upper_mark_eV": -0.8}}, "shares_within_0.3_eV_of_the_valence_band_top_percent": {"O 2p": 98, "the rest": 1}, "shares_within_0.3_eV_of_the_conduction_band_bottom_percent": {"Sb 5s": 34, "Ga 4s": 22, "O 2p": 16, "Ga 4p": 1, "the rest": 27}, "shares_of_the_highest_filled_state_percent": {"O 2p": 99, "the rest": 1}, "shares_of_the_lowest_empty_state_percent": {"Sb 5s": 35, "Ga 4s": 24, "O 2p": 12, "the rest": 29}}, "structure": {"cell": {"a": 5.514, "b": 4.626, "c": 5.552, "beta": 113.59}, "sites": [["Ga", "2a", 0, 0, 0], ["Sb", "2d", 0.5, 0, 0.5], ["O", "4e", 0.1561, 0.193, 0.3457], ["O", "4e", 0.3465, 0.6982, 0.6528]], "relaxed_in": "r²SCAN", "starting_structure": "a calculated one from the Alexandria database"}, "ground_state": {"method": "r²SCAN", "program": "our DFT code", "energy_above_hull_meV_per_atom": 0, "magnetic_order": "none"}, "run_times": {"this_property": ["Our DFT code, r²SCAN single point with density of states (12 atoms, 150 k-points, 1,452-point k-mesh for the density of states): 22 s on 16 vCPUs (AMD EPYC)."]}}